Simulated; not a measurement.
{"film": "amorphous InGaZnO₄", "defect": "an oxygen vacancy", "method": "Plane-wave PAW DFT in VASP 6.6.1, with the potentials In_d, Ga_d_GW, Zn, O and H, at 450 eV, in a periodic amorphous cell of about 72 metal atoms, made self-consistent at the one k-point (¼, ¼, ¼). Each run begins with a rough one in PBEsol, which in a charged cell gives a BRMIX warning, as it starts from neutral atoms. Every run is a single point at a structure that r²SCAN relaxed in our DFT code, in a cell that a learned potential had quenched. A defect's structure is a minimum from a search about one site. It needn't be the lowest there, nor its charge the stable one. The cell has one defect for about 100 O, and a uniform background cancels any charge. Its O are matched to the perfect film's by the least movement, which also names any vacant site, and a distance from the defect is from the nearest of that site and its H. r²SCAN and LAK are meta-GGAs, and HSE06 is a screened hybrid. A quadrupole coupling, as NMR sees it, is C_Q = eQV_zz/h, where V_zz is the largest principal value in size of the electric field gradient at the nucleus, with the atoms at rest and no spin. η is that tensor's asymmetry, from 0 to 1, and near 1 the sign of C_Q means little. Q is 2.85783 for ²H, −25.58 for ¹⁷O, 772 for ¹¹⁵In, 107 for ⁷¹Ga and 122 for ⁶⁷Zn, in mb (Pyykkö, Mol. Phys. 116, 1328, 2018), the last good to 8%. The cores are frozen, so their polarisation is left out. The atoms described are any H, any hydroxyl's O, the nearest metal to any H on metal and, where electrons are trapped, the nearby metal or pair of metals whose spheres gain most s electrons in r²SCAN. Beside an H, those must also match the metals that hold the electrons in our DFT code. If that leaves no O or no metal, the most changed one is added, which is that within 4 Å whose 1s level the defect moves most, up or down. In, Ga and Zn count as bonded to O within 2.65, 2.35 and 2.5 Å, and to H within 2.45, 2.2 and 2.25, and H to O within 1.3.", "film's_making": "The film is modelled by 8 cubic, periodic and stoichiometric cells of 168 atoms, with no surface and no hydrogen of their own. A learned potential cooled each from a melt, at 10 K/ps from 1,900 to 700 K, at no pressure. r²SCAN relaxed the cells to zero pressure, though a cube keeps a shear stress of about 1 GPa, and aged them: it put a vacancy (neutral, and +2) or a proton at each O, or a hydride beside each metal atom, relaxed, undid that and relaxed again, and kept any form that was over 0.04 eV lower with no O–O or metal–metal bond. A wider search can still find lower ones. A sputtered or ALD film isn't made so, and its structure may differ.", "known_errors": "Against PySCF's r²SCAN with all electrons in 11 small molecules, the gradients at In, Ga and Zn were on average 10 to 12% too small with the usual potentials, and 2 to 4% with semicore ones, which free the next s and p shells. With either they were about 4% too small at O, and 3% too large at H. In four cells of amorphous InGaZnO₄, semicore potentials raised In's by 10%, Ga's by 9% and Zn's by 4%. No value here is corrected for that. In five defects' cells with the usual potentials, a cutoff of 600 eV or four k-points moved an element's in r²SCAN by under 1% on average. No larger cell was tried, and no second code has repeated a film.", "lab_check": "Against seven measured couplings of Zn, Ga and O in crystalline oxides and hydroxides, r²SCAN's median miss was 20%, which misses our bar of 15%, LAK's 20% and HSE06's 18%. r²SCAN's were 20 to 26% too small at three Ga, 43% at the one Zn, and up to 17% too large at three O. With semicore potentials, which we tried afterwards, its median miss was 18%. We found none at In or H, or in a film.", "series": "Quadrupole couplings: oxygen vacancies in amorphous InGaZnO₄", "cell": {"name": "cell 5, site 80", "atoms_with_no_defect": "In24 Ga24 Zn24 O96", "side_Å": 12.84, "film's_density_g/cm³": 5.84}, "charge": "+2", "metals_about_the_vacant_site_in_the_perfect_film": "In3Zn", "atoms_within_4_Å_of_the_defect_or_described_below,_by_their_numbers_in_this_cell,_xyz_in_Å": "the vacant site: 0.00 0.00 0.00; O 111: -0.55 -0.37 -1.84; In 23: 1.50 0.85 -1.42; Zn 58: -0.16 1.61 1.67; In 21: -2.30 -0.07 -0.53; O 105: 1.36 2.06 0.36; O 165: 0.99 0.16 2.34; O 152: -1.92 1.49 0.81; In 4: 1.34 -1.80 1.28; O 91: 2.55 -0.40 0.14; O 84: 0.63 -2.70 -0.50; Ga 42: -0.04 -2.18 -2.18; O 137: -2.88 -1.86 0.14; O 98: -0.27 -2.27 2.56; O 160: 0.46 2.00 -2.85; In 12: 2.90 1.03 1.71; O 162: -2.84 1.42 -1.83; O 76: 2.73 -0.55 -2.44; Zn 69: -2.29 2.89 -0.51; Zn 54: -2.09 -2.59 1.87; In 18: -1.44 1.13 -3.39", "nuclei": [{"nucleus": "¹⁷O of atom 111", "is": "the most changed O within 4 Å", "neighbours_(and_how_many_O_each_metal_has)": "Ga at 1.91 Å (4 O), In at 2.21 Å (4 O), In at 2.33 Å (6 O), In at 2.42 Å (6 O)", "from_the_defect_Å": 1.95, "in_the_perfect_film": "Ga at 1.84 Å (4 O), In at 2.10 Å (6 O), In at 2.20 Å (5 O)", "moved_from_there_Å": 1.0, "in_the_perfect_film_in_r²SCAN": {"C_Q_MHz": 4.25, "η": 0.88}, "C_Q_MHz": {"r²SCAN": -1.53, "LAK": -1.39, "HSE06": -1.64}, "η": {"r²SCAN": 0.84, "LAK": 0.92, "HSE06": 0.8}}, {"nucleus": "¹¹⁵In of atom 21", "is": "the most changed metal within 4 Å", "neighbours": "O at 2.00, 2.05, 2.09 and 2.21 Å; nearest metal Zn at 2.96 Å", "from_the_defect_Å": 2.36, "in_the_perfect_film": "O at 2.05, 2.08, 2.12, 2.16 and 2.20 Å; nearest metal Zn at 2.96 Å", "moved_from_there_Å": 0.29, "in_the_perfect_film_in_r²SCAN": {"C_Q_MHz": -102, "η": 0.7}, "C_Q_MHz": {"r²SCAN": -395, "LAK": -389, "HSE06": -420}, "η": {"r²SCAN": 0.64, "LAK": 0.64, "HSE06": 0.64}}], "other_atoms_within_4_Å": {"columns": "the atom (and its neighbours), its distance from the defect in Å, C_Q in MHz in the perfect film in r²SCAN, the same here in r²SCAN, LAK and HSE06, and η here in r²SCAN", "rows": ["In 23 (6 O) 2.23 141 304 302 321 0.23", "Zn 58 (4 O, was 5 O) 2.32 20.8 -19.8 -20.1 -20.7 0.86", "O 105 (In3Zn) 2.49 1.90 2.91 2.76 2.97 0.23", "O 165 (In2Zn2) 2.55 2.57 1.95 1.74 2.11 0.65", "O 152 (InZn3) 2.56 1.62 -2.21 -2.13 -2.31 0.67", "In 4 (5 O, was 6 O) 2.58 99 165 164 172 0.31", "O 91 (In3Ga) 2.58 -2.23 -0.77 -0.68 -0.86 0.79", "O 84 (InGaZn2) 2.81 -2.88 -2.94 -2.73 -3.16 0.64", "Ga 42 (4 O) 3.09 17.3 -18.5 -18.5 -19.5 0.46", "O 137 (In3Zn) 3.43 2.14 -3.73 -3.47 -3.94 0.52", "O 98 (InZn3) 3.43 0.94 -1.45 -1.36 -1.56 0.77", "O 160 (In2Ga) 3.51 4.39 3.97 3.70 4.18 0.78", "In 12 (6 O) 3.52 -148 -162 -161 -171 0.31", "O 162 (In3Zn) 3.67 2.76 2.88 2.67 3.09 0.43", "O 76 (InGa2) 3.70 5.73 5.75 5.47 5.90 0.07", "Zn 69 (4 O) 3.72 -20.7 22.1 22.4 22.7 0.86", "Zn 54 (4 O) 3.82 -18.2 -19.8 -20.0 -20.6 0.82", "In 18 (6 O) 3.85 -231 303 299 320 0.84"]}, "run_times": ["r²SCAN ground state, with core levels and field gradients, in VASP, 2 runs (167 to 168 atoms): 502 to 763 s each on 16 vCPUs (AMD EPYC, Intel Xeon).", "LAK ground state, with core levels and field gradients, in VASP (167 atoms): 1,313 s on 16 vCPUs (AMD EPYC).", "HSE06 ground state, with core levels and field gradients, in VASP (167 atoms): 1,914 s on 16 vCPUs (Intel Xeon)."]}